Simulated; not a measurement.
{"formula": "Cu2Au5Zn2", "space_group": "C2/m", "property": "plasma frequency and Fermi velocity", "method": {"name": "r²SCAN", "program": "The DFT code and BoltzTraP2 26.3.1", "known_error": "In our tests on 28 metals, its plasma frequencies missed the measured ones by 13% in the median and were mostly too high, most of all in the magnets Fe and FeSn, at 1.7 and 2.6 times the measured."}, "notes": ["BoltzTraP2 interpolated the bands from 3365 irreducible k-points. The sums over the Fermi surface are at 300 K, without spin–orbit coupling. The plasma frequency is Drude's, unscreened. All electrons are taken to have one mean free path λ, which isn't calculated. Correlations that make electrons heavier are left out."], "structure": {"cell": {"a": 12.879, "b": 4.374, "c": 5.318, "beta": 107.3}, "sites": [["Cu", "4i", 0.2066, 0, 0.2615], ["Au", "2a", 0, 0, 0], ["Au", "4i", 0.1736, 0, 0.7298], ["Au", "4i", 0.4071, 0, 0.615], ["Zn", "4i", 0.3829, 0, 0.0807]], "relaxed_in": "r²SCAN", "starting_structure": "a calculated one from the Alexandria database"}, "values": {"plasma_frequency_eV": 6.84, "rms_fermi_velocity_1e5_m_per_s": 10.2, "resistivity_times_mean_free_path_1e-16_ohm_m2": 11.3, "lowest_plasma_frequency_eV": 6.2, "highest_plasma_frequency_eV": 7.51, "resistivity_times_mean_free_path_along_best_axis_1e-16_ohm_m2": 9.79, "resistivity_times_mean_free_path_along_worst_axis_1e-16_ohm_m2": 12.8}, "ground_state": {"method": "r²SCAN", "program": "dft", "energy_above_hull_meV_per_atom": 25, "magnetic_order": "none"}, "notes_on_the_results": {"notes": ["The plasma frequency is 7.51 eV along b, 6.76 at 13° from a and 6.20 at 13° from the normal to the ab plane, with a root mean square of 6.84. On their own k-mesh, these sums have 0.27 states per eV and atom at the Fermi level.", "The resistivity times λ is 9.79 × 10⁻¹⁶ Ω m² along b, 11.6 at 2° from [10−1] and 12.8 at 22° from the normal to the ab plane, with a harmonic mean of 11.3."]}, "run_times": {"this_property": ["r²SCAN single point with band energies, 10 runs (9 atoms, 360 k-points): from 15 s (bands at 164 k-points) to 29 s (bands at 1,080 k-points) on 16 vCPUs, summing to 3.3 min.", "BoltzTraP2, band interpolation and Boltzmann transport, 3 runs (9 atoms, 5 bands): from 12 s (164 irreducible k-points) to 12 s (1,080 irreducible k-points) on 4 vCPUs (Intel Xeon), summing to 36 s.", "BoltzTraP2, band interpolation and Boltzmann transport (9 atoms, 5 bands, 3,365 irreducible k-points): 42 s on 32 vCPUs (Intel Xeon).", "Together these used 78 vCPU-minutes."]}}